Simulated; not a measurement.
{"material": "amorphous Fe₆₅Co₂₄B₁₁", "nominal_atomic_percent": {"B": 11.0, "Co": 24.0, "Fe": 65.0}, "how_its_cells_were_made": "The learned potential PET-OMat-S 1.0 cooled 4 melts of about 100 atoms (starting temperature 2400 to 2700 K) at 67 to 74 K/ps, with its pressure corrected to DFT's, to 45% of their starting temperature, and then to 300 K in a few ps. VASP, in r²SCAN at one k-point, with collinear spin from a ferromagnetic start, then relaxed each glass's atoms and volume at 0 K. So fast a quench leaves more disorder than a real glass has, and the composition may really crystallise or unmix.", "cell": "Number 2 of 4. One cell's values scatter about the glass's.", "atoms_in_the_cell": {"B": 11, "Co": 25, "Fe": 67}, "structure": {"method": "A learned potential's quench, relaxed in r²SCAN by VASP.", "cubic_cell_side_angstrom": 10.428, "positions_angstrom": {"B": [[3.39, 8.69, 0.37], [3.81, 3.61, 4.52], [0.87, 1.58, 6.54], [8.43, 0.88, 5.23], [7.23, 8.93, 0.06], [2.36, 1.72, 9.51], [6.16, 4.65, 1.99], [1.81, 9.83, 4.72], [6.22, 3.45, 6.13], [10.39, 9.24, 0.52], [8.67, 1.22, 8.41]], "Co": [[0.14, 5.55, 10.03], [6.94, 2.14, 4.59], [7.33, 7.36, 5.23], [5.24, 2.84, 7.87], [1.76, 9.28, 1.31], [5.0, 8.12, 5.07], [7.33, 7.11, 1.34], [2.54, 8.06, 5.31], [2.28, 0.41, 3.05], [7.37, 3.82, 0.31], [5.16, 9.45, 9.56], [8.2, 5.6, 9.51], [3.05, 5.19, 0.06], [3.86, 9.1, 7.28], [7.77, 3.56, 2.65], [4.43, 1.43, 9.78], [1.64, 10.14, 6.72], [9.02, 0.09, 10.11], [9.21, 2.82, 9.53], [3.84, 2.12, 3.22], [7.4, 9.88, 8.52], [3.83, 6.63, 6.86], [6.58, 7.39, 9.42], [5.21, 8.38, 1.23], [5.12, 3.68, 0.02]], "Fe": [[0.39, 3.59, 5.31], [2.85, 2.68, 1.08], [9.5, 6.22, 5.56], [3.86, 0.19, 1.23], [1.27, 6.64, 3.75], [2.35, 2.0, 5.14], [7.19, 1.58, 6.9], [3.51, 8.66, 3.19], [6.45, 0.11, 1.02], [0.63, 8.91, 3.34], [2.66, 9.98, 9.23], [1.95, 7.89, 7.65], [8.82, 9.3, 4.57], [8.3, 1.67, 1.21], [4.83, 1.98, 5.56], [1.07, 2.42, 2.95], [1.02, 0.97, 0.46], [1.48, 3.34, 7.42], [10.11, 0.44, 2.28], [1.45, 5.8, 6.07], [5.82, 5.64, 5.87], [5.89, 7.93, 7.3], [3.77, 10.32, 5.26], [5.34, 5.97, 0.48], [0.14, 9.24, 8.63], [6.65, 8.59, 3.25], [3.95, 7.37, 9.25], [9.04, 7.81, 10.0], [6.81, 1.75, 9.54], [0.15, 7.27, 1.53], [5.7, 4.05, 4.04], [0.49, 1.23, 8.52], [3.04, 1.46, 7.47], [0.18, 0.69, 4.79], [2.11, 4.31, 3.81], [0.24, 8.36, 5.86], [9.15, 7.31, 3.36], [9.37, 2.39, 6.71], [5.77, 2.31, 1.87], [9.81, 4.58, 7.64], [4.02, 4.54, 2.26], [7.65, 0.48, 3.2], [9.24, 2.36, 3.82], [9.37, 10.42, 6.85], [3.66, 5.98, 4.51], [9.93, 4.8, 3.45], [8.61, 9.12, 1.74], [7.71, 6.08, 7.36], [5.28, 0.41, 7.63], [1.07, 3.43, 9.79], [3.63, 4.18, 6.51], [10.01, 3.24, 1.33], [5.2, 0.15, 3.33], [7.47, 5.71, 3.55], [1.51, 7.59, 10.03], [8.45, 8.29, 7.15], [5.3, 6.53, 2.92], [3.35, 3.48, 8.95], [3.02, 6.91, 1.64], [10.24, 6.84, 7.99], [6.6, 10.0, 5.6], [1.3, 4.95, 1.62], [8.13, 4.18, 5.44], [7.39, 3.78, 7.98], [8.94, 5.45, 1.36], [2.07, 5.56, 8.4], [5.31, 5.35, 8.47]]}}, "density": {"method": "The volume that VASP's r²SCAN gave after the learned potential's quench.", "known_error": "Against 31 measured amorphous metals it was 3% high on average, and its root-mean-square error in a change was 9%.", "g_per_cm3": 7.81}}